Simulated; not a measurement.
{"series": "CH3CNHCH* → CH3CNCH* + H*, on the clean faces of conductors", "what_changes": "the face", "about": "These values are gathered from the members' own records, and the series may have further members that aren't given here. A pair of members is compared in the methods that have both. The methods disagree on it if two put it in opposite orders, each by more than any stated margin, and it's otherwise too close to tell if one is within that margin. Signs are counted likewise. A percentage is null where the mean size is within the margin. Agreement between methods doesn't show that they're right.", "quantities": [{"quantity": "the reaction's energy, in eV", "methods_and_checks": ["Plane-wave PAW DFT. rev-vdW-DF2 made the structures and vibrations, from starts that learned potentials proposed, and r²SCAN+rVV10, optB88-vdW and RPBE are single points on those structures. optB88-vdW is close kin to rev-vdW-DF2, so their agreement shows little, and RPBE has no dispersion, so it binds large fragments too weakly. A star marks what is adsorbed. Each fragment is alone in its cell on a clean face, where a film that grows is crowded and rough. Energies are electronic, with no zero-point energy unless they say so. Against 9 binding energies of H, O and small molecules on Ru, Rh and Ir, derived from measurements, the mean absolute error was 0.33 eV (29% of the mean size) in rev-vdW-DF2, 0.49 (43%) in r²SCAN+rVV10, 0.33 (29%) in optB88-vdW and 0.29 (25%) in RPBE. In rev-vdW-DF2, all of them were too strong. RPBE's error is mostly that of NH₃ and two alkanes, which it binds too weakly or not at all. In rev-vdW-DF2, 7 differences between them of over 0.2 eV (0.61 on average) were 25% off, and 100% had the right sign. So rev-vdW-DF2 missed our pass mark (0.2 eV and 25%, with differences under 50% off and 85% right in sign). Trends between faces are barely tested. No measured case had a halogen, a precursor or a large ligand, or was on Mo or a compound."], "members": [{"member": "CoSi₂(110)", "rev-vdW-DF2": 0.09, "r²SCAN+rVV10": 0.01, "optB88-vdW": 0.06, "RPBE": 0.03}, {"member": "Ir(111)", "rev-vdW-DF2": 0.63, "r²SCAN+rVV10": 0.63, "optB88-vdW": 0.6, "RPBE": 0.62}], "agreement": {"margin": 0.05, "all methods but RPBE": {"on_each_member's_sign": {"agree": 1, "disagree": 0, "too_close_to_tell": 1}, "on_each_pair's_order": {"agree": 1, "disagree": 0}}, "all methods": {"on_each_member's_sign": {"agree": 1, "disagree": 0, "too_close_to_tell": 1}, "on_each_pair's_order": {"agree": 1, "disagree": 0}}, "r²SCAN+rVV10 against rev-vdW-DF2": {"on_each_member's_sign": {"agree": 1, "disagree": 0, "too_close_to_tell": 1}, "on_each_pair's_order": {"agree": 1, "disagree": 0}, "mean_difference": -0.04, "mean_absolute_difference_as_percent_of_the_mean_size": 11.1, "mean_absolute_difference_in_changes_between_members_as_percent_of_their_mean_size": 14.8}, "optB88-vdW against rev-vdW-DF2": {"on_each_member's_sign": {"agree": 2, "disagree": 0}, "on_each_pair's_order": {"agree": 1, "disagree": 0}, "mean_difference": -0.03, "mean_absolute_difference_as_percent_of_the_mean_size": 8.3, "mean_absolute_difference_in_changes_between_members_as_percent_of_their_mean_size": 0.0}, "RPBE against rev-vdW-DF2": {"on_each_member's_sign": {"agree": 1, "disagree": 0, "too_close_to_tell": 1}, "on_each_pair's_order": {"agree": 1, "disagree": 0}, "mean_difference": -0.035, "mean_absolute_difference_as_percent_of_the_mean_size": 9.7, "mean_absolute_difference_in_changes_between_members_as_percent_of_their_mean_size": 9.3}}}, {"quantity": "the barrier, as the rise from the reactants to the highest of them, the top and the products, in eV", "methods_and_checks": ["Plane-wave PAW DFT. rev-vdW-DF2 made the structures and vibrations, from starts that learned potentials proposed, and r²SCAN+rVV10, optB88-vdW and RPBE are single points on those structures. optB88-vdW is close kin to rev-vdW-DF2, so their agreement shows little, and RPBE has no dispersion, so it binds large fragments too weakly. A star marks what is adsorbed. Each fragment is alone in its cell on a clean face, where a film that grows is crowded and rough. Energies are electronic, with no zero-point energy unless they say so. Against 15 barriers of small molecules on Ru, Rh, Ir and NiAl, derived from measurements (three are those of functionals that match molecular beams, one of them RPBE), the mean absolute error was 0.41 eV (46% of the mean size) in rev-vdW-DF2, 0.50 (55%) in r²SCAN+rVV10, 0.35 (39%) in optB88-vdW and 0.16 (18%) in RPBE. On average rev-vdW-DF2 put the 7 from the gas 0.56 eV (77%) too low, the 5 splittings on the surface 0.29 eV (31%) too low and the 3 recombinations 0.28 eV (22%) too high. In rev-vdW-DF2, 29 differences between them of over 0.2 eV (0.87 on average) were 58% off, and 86% had the right sign. So rev-vdW-DF2 missed our pass mark (0.2 eV and 25%, with differences under 50% off and 85% right in sign). RPBE met it. Trends between faces are barely tested. No measured case had a halogen, a precursor or a large ligand, or was on Mo or a silicide."], "members": [{"member": "CoSi₂(110)", "rev-vdW-DF2": 1.31, "r²SCAN+rVV10": 1.49, "optB88-vdW": 1.34, "RPBE": 1.34}, {"member": "Ir(111)", "rev-vdW-DF2": 1.91, "r²SCAN+rVV10": 1.98, "optB88-vdW": 2.03, "RPBE": 2.07}], "agreement": {"margin": 0.05, "all methods but RPBE": {"on_each_member's_sign": {"agree": 2, "disagree": 0}, "on_each_pair's_order": {"agree": 1, "disagree": 0}}, "all methods": {"on_each_member's_sign": {"agree": 2, "disagree": 0}, "on_each_pair's_order": {"agree": 1, "disagree": 0}}, "r²SCAN+rVV10 against rev-vdW-DF2": {"on_each_member's_sign": {"agree": 2, "disagree": 0}, "on_each_pair's_order": {"agree": 1, "disagree": 0}, "mean_difference": 0.125, "mean_absolute_difference_as_percent_of_the_mean_size": 7.8, "mean_absolute_difference_in_changes_between_members_as_percent_of_their_mean_size": 18.3}, "optB88-vdW against rev-vdW-DF2": {"on_each_member's_sign": {"agree": 2, "disagree": 0}, "on_each_pair's_order": {"agree": 1, "disagree": 0}, "mean_difference": 0.075, "mean_absolute_difference_as_percent_of_the_mean_size": 4.7, "mean_absolute_difference_in_changes_between_members_as_percent_of_their_mean_size": 15.0}, "RPBE against rev-vdW-DF2": {"on_each_member's_sign": {"agree": 2, "disagree": 0}, "on_each_pair's_order": {"agree": 1, "disagree": 0}, "mean_difference": 0.095, "mean_absolute_difference_as_percent_of_the_mean_size": 5.9, "mean_absolute_difference_in_changes_between_members_as_percent_of_their_mean_size": 21.7}}}]}